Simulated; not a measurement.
{"formula": "Ni12AlSi3", "space_group": "P4/mmm", "property": "magnetic moments under pressure", "method": {"name": "r²SCAN, from cells of slightly less and more volume with the shape and atoms relaxed, at 0 K", "program": "dft", "known_error": "In our tests of r²SCAN on three strongly magnetic metals, the net moment's fall with pressure was within 12% of the measured one in two of them, but three times too small in YFe₂, and in 29 crystals whose d ln m/d ln V was 1 or more, another meta-GGA found no magnetic order in half, and typically differed by a factor of two in the rest."}, "caution": "The crystal's structure or ground state is in some doubt; see the notes after the results.", "structure": {"cell": {"a": 3.48, "c": 13.921}, "sites": [["Ni", "1a", 0, 0, 0], ["Ni", "1b", 0, 0, 0.5], ["Ni", "2g", 0, 0, 0.253], ["Ni", "4i", 0, 0.5, 0.1293], ["Ni", "4i", 0, 0.5, 0.3761], ["Al", "1c", 0.5, 0.5, 0], ["Si", "1d", 0.5, 0.5, 0.5], ["Si", "2h", 0.5, 0.5, 0.2504]], "relaxed_in": "r²SCAN", "starting_structure": "a calculated one from the Alexandria database"}, "values": {"log_moment_slope_with_log_volume": 1.39, "hydrostatic_bulk_modulus_GPa": 230}, "ground_state": {"method": "r²SCAN", "program": "dft", "energy_above_hull_meV_per_atom": 0, "magnetic_order": "ferromagnetic", "kind_of_order_is_decided_in_this_method": false}, "notes_on_the_results": {"notes": ["With 2% less and more volume (steps of 0.02 in ln V), and the shape and atoms relaxed, in the same magnetic order, the pressure changes by +4.81 and −4.38 GPa, which is a bulk modulus of 230 GPa. Each 1% of volume changes a by 0.33% and c by 0.33%.", "The integral of the spin density's size, which is 0.16 μB per atom, changes by −2.71% when squeezed and by +2.84% when stretched, so d ln m/d ln V is 1.39. The net moment changes by −0.031 and +0.032 μB per formula unit.", "The remaining notes are on the crystal's structure and ground state.", "The magnetic order is undecided, since the lowest states are too close to rank with confidence. DFT often gives a metal weak moments that the real one lacks, so this one's may not be real."]}, "run_times": {"this_property": ["r²SCAN relaxation in a fixed cell, 7 runs (16 atoms, 512 k-points, spin-polarised): from 32 s (1 step) to 95 s (2 steps) on 16 vCPUs (Intel Xeon), summing to 6.1 min."]}}